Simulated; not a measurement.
{"material": "amorphous SiO₂/largely crystalline HfO₂ with an oxide layer of 75% V and 25% Sc", "family": "dipole layers between amorphous silica and largely crystalline hafnia", "design": {"dopant": "V", "codopant": "Sc", "share": 25}, "added_cations_1e14_per_cm2": {"Sc": 1.81, "V": 5.44}, "method": "Learned potentials made this structure. NEP89 quenched the two films, and PET-MAD relaxed them, and then, with every mass set to 25 u, melted the middle of the stack at 5000 K, held it at 3200 K for 4.5 ps, cooled it to 1400 K in 9 ps and then to 100 K, and relaxed it. r²SCAN at 500 eV (PAW, Γ point, dipole correction) then relaxed it for up to 12 steps, towards 0.12 eV/Å. Atoms tagged 0 stayed where the potentials put them, and those tagged 2 moved as one body. The undoped stacks' and crystalline oxides' values were calculated beforehand in the DFT code, with the same PAW files. A threshold shift is the vacuum step of a blank, which is the same stack with a layer of HfO₂, less this stack's.", "check_against_measurements": "This method missed its check: for six elements, differences between mean shifts were 0.32 V off, where 0.25 was allowed and predicting no change gives 0.44. That supports a large change's direction, and not its size. The other quantities are unchecked. Measured with Sc alone, in other stacks: −0.05 V for a whole film of its oxide, with fixed charge taken out (Adachi et al., ECS Transactions 11(4), 157, 2007). No measured shift was compared for V.", "limits": "There is no silicon channel, gate metal or fixed charge, and the layer was put at the interface by hand. The potentials have no explicit long-range electrostatics. PET-MAD's energies favour large dipoles more than r²SCAN's do, so it probably exaggerates differences between layers. The slab's free faces can set its gap. The melt's height is fixed by an assumed volume for each oxide, which the added thickness mostly repeats.", "note": "This is one small glass. Its step scatters from glass to glass by 0.6 to 1.2 V, depending on the layer, so only the mean of many is a prediction. A state's shares are as the DFT code divides it among the atoms, and another division would give other shares.", "zero_of_the_shifts": "The blank only adds HfO₂ to HfO₂, which should shift nothing, yet its vacuum step lies 0.26 ± 0.05 V from that of the stack with no layer, for an unknown cause. So the zero of these shifts is unsure by about that much, and those from the blank were mostly more negative than the measured ones. This layer's mean shift is negative from the blank and positive from the stack with no layer, so the calculation doesn't show which way it moves a threshold.", "threshold_shift_of_all_cells_V": {"mean": -0.127, "standard_error": 0.072, "cells": 121, "mean_from_the_stack_with_no_layer": 0.141}, "r2SCAN": {"vacuum_step_hafnia_less_silica_eV": -1.133, "slab_gap_eV": 1.986, "highest_filled_state_shares": {"O": 0.94, "Si": 0.0, "Hf": 0.03, "V": 0.0, "Sc": 0.02}, "lowest_empty_state_shares": {"O": 0.24, "Si": 0.0, "Hf": 0.01, "V": 0.73, "Sc": 0.01}, "threshold_shift_V": -0.157, "largest_force_left_eV_per_angstrom": 0.102, "dopants": {"Sc": {"effective_coordination_number": 4.73, "oxygen_bond_angstrom": 2.051, "share_of_its_oxygens_on_Si": 0.0, "share_of_its_oxygens_on_Hf": 0.9}, "V": {"effective_coordination_number": 3.83, "oxygen_bond_angstrom": 1.72, "share_of_its_oxygens_on_Si": 0.0, "share_of_its_oxygens_on_Hf": 0.82}}, "Si_O_Si_bridges": 48, "oxygens_on_one_Si": 0, "O_O_bonds": 0}, "structure_from_the_learned_potentials": {"cell_angstrom": [10.5, 10.5, 30.0], "elements": "O O O Si O Si Si Si Si O O O Si O O Si O O Si O Si O O Si O Si O Si O Si O O O O O Si O O Si O Si O O O O O O Si O O O O O O O Si O Si Si Si Si O Si O O O O O Si O O O O Hf O Hf Hf O O O O O O O O O Hf Hf O O O Hf O Hf O O O O Hf O Hf O O O Hf O Hf Hf O O O O Hf Hf Hf O Hf Hf O Hf O O O Hf Hf Hf O O O Hf O Hf O O O O O O O O Hf O O O O V O O V O O O O V O O O O O O V O V O O O Sc Sc V O", "tags": "10100111100101111100001100001000111111010101001000010001111010110101010022122122122221112121112222212211211121221221111211112212122111212111122211111111111111111111111111", "positions_angstrom": [[2.904, 5.338, 10.325], [8.64, 5.703, 7.733], [2.202, 9.789, 9.35], [5.654, 4.928, 6.924], [6.681, 10.021, 9.033], [5.947, 0.931, 9.295], [0.639, 4.165, 12.037], [2.513, 6.339, 11.566], [1.64, 4.825, 9.415], [6.353, 4.644, 8.37], [8.553, 8.902, 7.615], [1.143, 2.71, 12.476], [1.719, 0.686, 8.714], [8.13, 0.928, 12.23], [8.05, 6.168, 12.015], [9.17, 10.295, 11.692], [4.601, 0.647, 10.167], [0.191, 0.247, 12.027], [2.967, 1.622, 6.145], [2.766, 3.223, 5.834], [8.082, 9.222, 9.112], [2.188, 3.916, 8.203], [7.863, 7.828, 9.933], [1.346, 1.339, 11.641], [8.873, 7.211, 5.586], [7.969, 4.474, 8.58], [9.904, 9.843, 5.574], [2.728, 4.519, 6.788], [9.632, 4.291, 12.531], [0.227, 0.651, 6.115], [0.451, 7.987, 6.956], [4.494, 1.259, 5.652], [7.227, 3.495, 12.252], [9.085, 10.103, 10.06], [8.367, 4.465, 10.116], [2.777, 8.318, 9.577], [1.35, 1.568, 10.02], [6.23, 7.876, 12.038], [8.563, 2.838, 6.192], [10.362, 2.088, 16.428], [8.208, 5.837, 6.162], [6.849, 1.917, 10.205], [2.876, 1.287, 7.739], [5.514, 1.482, 12.455], [8.455, 3.114, 7.806], [5.592, 3.574, 6.058], [1.524, 5.463, 12.515], [9.53, 8.482, 6.402], [0.432, 0.506, 7.731], [6.58, 5.996, 6.115], [1.726, 0.815, 5.453], [1.87, 7.634, 10.775], [4.114, 5.325, 7.049], [0.811, 6.047, 8.742], [7.326, 1.817, 5.777], [7.737, 7.649, 11.536], [4.442, 9.578, 12.41], [4.344, 0.564, 11.785], [4.685, 8.14, 11.738], [1.43, 6.865, 7.49], [6.941, 1.969, 11.83], [1.761, 5.754, 6.339], [8.279, 4.608, 11.728], [0.609, 4.132, 10.413], [8.563, 4.352, 5.507], [3.773, 6.951, 12.38], [5.712, 1.647, 7.891], [4.305, 8.241, 10.149], [5.797, 2.002, 6.32], [8.632, 8.823, 12.296], [2.737, 7.598, 8.12], [9.898, 2.016, 5.811], [8.168, 3.09, 22.734], [9.642, 10.089, 24.118], [3.491, 5.263, 15.686], [9.644, 3.089, 24.118], [1.804, 8.339, 23.015], [1.974, 9.798, 19.023], [0.438, 4.837, 24.486], [2.918, 6.589, 22.73], [2.475, 4.3, 17.982], [5.638, 6.591, 22.537], [8.496, 1.34, 24.547], [3.245, 4.839, 24.545], [8.166, 6.592, 22.734], [9.244, 10.056, 14.744], [8.202, 8.84, 18.964], [9.404, 6.681, 16.585], [0.437, 8.34, 24.489], [6.174, 9.706, 15.903], [5.637, 10.089, 22.537], [5.436, 10.393, 20.471], [3.526, 7.542, 17.434], [5.702, 6.703, 20.374], [0.391, 3.088, 22.53], [5.686, 1.339, 24.494], [2.92, 3.089, 22.73], [8.497, 8.341, 24.547], [4.391, 3.088, 24.12], [0.669, 2.883, 18.795], [7.055, 1.34, 23.022], [3.244, 1.34, 24.544], [2.861, 1.692, 18.046], [0.66, 7.377, 16.207], [7.056, 4.84, 23.02], [7.899, 1.071, 16.671], [2.838, 7.753, 19.488], [0.272, 10.328, 20.372], [0.388, 10.088, 22.531], [1.61, 4.4, 20.839], [0.389, 6.59, 22.532], [8.498, 4.842, 24.546], [2.666, 3.023, 19.735], [7.053, 8.341, 23.024], [1.807, 4.838, 23.015], [1.6, 1.507, 20.841], [10.426, 6.765, 20.34], [9.819, 0.116, 16.49], [3.883, 6.171, 19.992], [4.388, 10.089, 24.121], [9.514, 1.28, 20.721], [9.381, 4.934, 20.268], [6.605, 10.41, 18.708], [10.263, 3.074, 20.544], [1.806, 1.34, 23.014], [9.642, 6.59, 24.118], [6.93, 8.401, 20.712], [5.686, 4.838, 24.491], [4.197, 9.958, 17.334], [4.389, 6.588, 24.121], [5.641, 3.088, 22.536], [4.069, 3.512, 16.948], [9.708, 10.202, 18.569], [4.334, 1.543, 20.407], [3.244, 8.339, 24.543], [5.448, 7.386, 15.453], [0.437, 1.34, 24.486], [2.345, 2.894, 15.884], [6.1, 8.005, 18.058], [0.426, 4.795, 16.396], [5.965, 3.021, 20.381], [2.916, 10.09, 22.731], [8.166, 10.09, 22.734], [5.685, 8.339, 24.496], [1.418, 10.369, 16.447], [5.02, 8.318, 16.868], [5.786, 4.448, 16.292], [7.634, 3.253, 19.202], [6.375, 0.565, 17.022], [6.563, 4.891, 21.013], [5.312, 1.836, 16.77], [4.425, 8.68, 20.271], [8.586, 8.684, 16.883], [8.021, 4.912, 18.854], [1.199, 6.671, 18.834], [8.395, 6.904, 14.963], [9.57, 8.605, 20.516], [6.562, 5.765, 18.747], [1.531, 8.203, 20.945], [2.83, 0.94, 12.104], [1.008, 3.258, 16.888], [8.943, 6.917, 18.762], [2.598, 0.074, 17.625], [8.58, 4.839, 17.304], [4.599, 3.57, 18.996], [6.85, 1.3, 20.977], [7.838, 8.74, 14.87], [1.972, 6.125, 16.868], [5.154, 5.577, 15.178], [5.455, 5.107, 13.702]]}, "structure_after_r2SCAN": {"cell_angstrom": [10.5, 10.5, 30.0], "elements": "O O O Si O Si Si Si Si O O O Si O O Si O O Si O Si O O Si O Si O Si O Si O O O O O Si O O Si O Si O O O O O O Si O O O O O O O Si O Si Si Si Si O Si O O O O O Si O O O O Hf O Hf Hf O O O O O O O O O Hf Hf O O O Hf O Hf O O O O Hf O Hf O O O Hf O Hf Hf O O O O Hf Hf Hf O Hf Hf O Hf O O O Hf Hf Hf O O O Hf O Hf O O O O O O O O Hf O O O O V O O V O O O O V O O O O O O V O V O O O Sc Sc V O", "tags": "10100111100101111100001100001000111111010101001000010001111010110101010022122122122221112121112222212211211121221221111211112212122111212111122211111111111111111111111111", "positions_angstrom": [[2.909, 5.336, 10.319], [8.64, 5.703, 7.733], [2.184, 9.788, 9.357], [5.654, 4.928, 6.924], [6.681, 10.021, 9.033], [5.952, 0.934, 9.294], [0.633, 4.181, 12.038], [2.528, 6.339, 11.561], [1.642, 4.826, 9.414], [6.353, 4.644, 8.37], [8.553, 8.902, 7.615], [1.106, 2.715, 12.477], [1.719, 0.686, 8.714], [8.196, 0.946, 12.208], [8.044, 6.196, 12.009], [9.227, 10.314, 11.658], [4.612, 0.65, 10.17], [0.258, 0.233, 11.946], [2.967, 1.622, 6.145], [2.766, 3.223, 5.834], [8.082, 9.222, 9.112], [2.188, 3.916, 8.203], [7.903, 7.83, 9.929], [1.382, 1.369, 11.625], [8.873, 7.211, 5.586], [7.969, 4.474, 8.58], [9.904, 9.843, 5.574], [2.728, 4.519, 6.788], [9.63, 4.34, 12.528], [0.227, 0.651, 6.115], [0.451, 7.987, 6.956], [4.494, 1.259, 5.652], [7.248, 3.484, 12.249], [9.096, 10.112, 10.038], [8.362, 4.478, 10.119], [2.771, 8.32, 9.572], [1.393, 1.603, 10.006], [6.246, 7.974, 11.969], [8.563, 2.838, 6.192], [10.887, 2.31, 16.238], [8.208, 5.837, 6.162], [6.87, 1.912, 10.197], [2.876, 1.287, 7.739], [5.57, 1.444, 12.457], [8.455, 3.114, 7.806], [5.592, 3.574, 6.058], [1.54, 5.464, 12.51], [9.53, 8.482, 6.402], [0.432, 0.506, 7.731], [6.58, 5.996, 6.115], [1.726, 0.815, 5.453], [1.878, 7.632, 10.775], [4.114, 5.325, 7.049], [0.811, 6.047, 8.742], [7.326, 1.817, 5.777], [7.754, 7.676, 11.53], [4.386, 9.582, 12.4], [4.362, 0.576, 11.786], [4.684, 8.161, 11.714], [1.43, 6.865, 7.49], [6.98, 1.959, 11.817], [1.761, 5.754, 6.339], [8.269, 4.63, 11.731], [0.609, 4.14, 10.414], [8.563, 4.352, 5.507], [3.802, 6.949, 12.355], [5.712, 1.647, 7.891], [4.303, 8.256, 10.128], [5.797, 2.002, 6.32], [8.67, 8.852, 12.293], [2.737, 7.598, 8.12], [9.898, 2.016, 5.811], [8.67, 3.371, 22.557], [10.144, 10.37, 23.941], [3.993, 5.516, 15.547], [10.146, 3.37, 23.941], [2.307, 8.62, 22.838], [2.48, 10.05, 18.832], [0.94, 5.118, 24.309], [3.42, 6.87, 22.554], [2.986, 4.539, 17.81], [6.141, 6.872, 22.36], [8.999, 1.621, 24.37], [3.748, 5.12, 24.368], [8.668, 6.873, 22.558], [9.714, 10.228, 14.574], [8.72, 9.097, 18.804], [9.912, 6.895, 16.436], [0.939, 8.62, 24.312], [6.688, 9.93, 15.767], [6.14, 10.37, 22.36], [5.935, 10.67, 20.3], [4.029, 7.781, 17.28], [6.215, 6.985, 20.191], [0.893, 3.369, 22.353], [6.188, 1.62, 24.317], [3.422, 3.37, 22.553], [8.999, 8.622, 24.37], [4.894, 3.369, 23.944], [1.169, 3.145, 18.611], [7.557, 1.621, 22.845], [3.746, 1.621, 24.367], [3.352, 1.94, 17.865], [1.16, 7.608, 16.056], [7.558, 5.121, 22.844], [8.421, 1.326, 16.483], [3.353, 8.015, 19.33], [0.78, 10.596, 20.188], [0.891, 10.369, 22.354], [2.12, 4.671, 20.659], [0.891, 6.87, 22.355], [9.0, 5.123, 24.369], [3.17, 3.292, 19.559], [7.555, 8.621, 22.847], [2.309, 5.118, 22.838], [2.093, 1.784, 20.656], [10.938, 7.028, 20.182], [10.312, 0.333, 16.3], [4.404, 6.432, 19.818], [4.891, 10.37, 23.944], [10.016, 1.537, 20.545], [9.898, 5.204, 20.133], [7.117, 10.671, 18.533], [10.758, 3.329, 20.369], [2.308, 1.62, 22.838], [10.144, 6.87, 23.941], [7.444, 8.681, 20.538], [6.188, 5.119, 24.314], [4.669, 10.197, 17.101], [4.891, 6.869, 23.944], [6.143, 3.369, 22.36], [4.582, 3.742, 16.776], [10.218, 10.458, 18.385], [4.832, 1.807, 20.229], [3.746, 8.62, 24.366], [5.969, 7.603, 15.312], [0.939, 1.621, 24.309], [2.868, 3.132, 15.721], [6.571, 8.262, 17.929], [0.932, 5.023, 16.227], [6.48, 3.301, 20.204], [3.419, 10.37, 22.554], [8.668, 10.371, 22.557], [6.187, 8.62, 24.319], [1.907, 10.597, 16.258], [5.515, 8.556, 16.709], [6.298, 4.62, 16.018], [8.186, 3.513, 19.096], [6.905, 0.81, 16.858], [7.088, 5.174, 20.83], [5.82, 2.065, 16.64], [4.932, 8.945, 20.119], [9.093, 8.892, 16.736], [8.532, 5.186, 18.724], [1.714, 6.922, 18.681], [8.881, 7.081, 14.834], [10.082, 8.876, 20.35], [7.058, 6.008, 18.555], [2.042, 8.476, 20.772], [2.872, 1.03, 12.112], [1.512, 3.486, 16.722], [9.439, 7.158, 18.63], [3.088, 0.324, 17.427], [9.116, 5.059, 17.19], [5.123, 3.822, 18.806], [7.343, 1.575, 20.8], [8.304, 8.916, 14.743], [2.473, 6.362, 16.729], [5.629, 5.81, 14.996], [5.822, 5.416, 13.478]]}, "run_times": ["melt and quench of 2 cells with the learned potential PET-MAD, 64 runs (170 atoms): 3,135 to 6,532 s each on 4 vCPUs (AMD EPYC).", "r²SCAN relaxation, 127 runs (170 atoms): 95 to 1,466 s each on 16 vCPUs (AMD EPYC, Intel Xeon).", "HSE06 single point, 4 runs (170 atoms): 606 to 835 s each on 16 vCPUs (AMD EPYC)."]}